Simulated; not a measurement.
{"formula": "Au5Zn4", "space_group": "Immm", "property": "orbital make-up of the electronic states", "method": {"name": "r²SCAN, with Löwdin's projections of the states", "program": "our DFT code", "known_error": "In our tests on 61 crystals, our DFT code and VASP agreed within 0.05 eV on a centre and 1 point on a share nine times in ten, but another choice of orbitals often changes a share by 10 to 60% of itself, and typically moves a centre by 0.1 eV, or by 0.3 for an early metal's d and 0.7 for a metal's p."}, "notes": ["Our DFT code projects the states on free atoms' orbitals, made orthogonal by Löwdin's method, and our own script averages over energy, so counts and shares are approximate.", "A shell's centre is the mean energy of the middle 80% of its filled states, over all its element's atoms, and its marks are the means around their 10% and 90% points. Its count includes its share of the bonds, so a formally empty shell has one too.", "In our tests against measurement (in arXiv:1505.05245 and arXiv:2007.11150), r²SCAN put the d states of Zn and Cd 1.6 to 3.2 eV too high.", "Energies are from the Fermi level, and states are counted down to −12 eV, or −17 for Zn 3d. A shell may have gaps between its marks, so its centre is a mean and needn't be a level. Weight in a distant band can pull a mark far out, and the centre too.", "Densities of states are of both spins, and are converged to about 5%, except beside narrow peaks and in dips. Those at the Fermi level are averaged over about 0.1 eV, so beside a steep edge they take in its tail.", "These states are calculated without spin–orbit coupling, which would split Au 5d."], "caution": "Some of these results are doubtful; see the notes after them.", "values": {"filled_shells": {"Au 5d": {"electrons_per_atom": 9.8, "centre_eV": -4.94, "lower_mark_eV": -6.9, "upper_mark_eV": -3.4}, "Zn 3d": {"electrons_per_atom": 10.0, "centre_eV": -7.9, "lower_mark_eV": -8.3, "upper_mark_eV": -6.9}}, "states_at_the_fermi_level_per_eV_per_atom": 0.25, "mean_states_per_eV_per_atom_in_ranges_from_the_fermi_level": {"−1.5 to 0 eV": 0.28, "−0.3 to 0 eV": 0.25, "0 to 0.3 eV": 0.25, "0 to 1.5 eV": 0.25}, "shares_at_the_fermi_level_percent": {"Au 5d": 14, "Zn 3d": 1, "the rest": 85}, "states_at_the_fermi_level_per_eV_per_atom_of_its_element": {"Au 5d": 0.063, "Zn 3d": 0.005}}, "structure": {"cell": {"a": 3.487, "b": 8.651, "c": 9.538}, "sites": [["Au", "2a", 0, 0, 0], ["Au", "4g", 0, 0.3337, 0], ["Au", "4i", 0, 0, 0.3035], ["Zn", "8l", 0, 0.3239, 0.3395]], "relaxed_in": "r²SCAN", "starting_structure": "a calculated one from the Alexandria database"}, "ground_state": {"method": "r²SCAN", "program": "our DFT code", "energy_above_hull_meV_per_atom": 40, "magnetic_order": "none"}, "notes_on_the_results": {"notes": ["Within 1.5 eV of the Fermi level the density of states, per eV and atom and averaged over about 0.1 eV, is highest (0.29) at −1.35 eV. Within 1.5 eV of the Fermi level it is lowest (0.23) at +0.70 eV.", "The rest of the states lies in shells that aren't named, such as most elements' outer s, or in no orbital, as between the atoms. At the Fermi level it is so large that the named shells are a poor description. Most metals' empty p shells aren't projected on, so their neighbours' counts and shares take in part of that weight.", "The remaining notes are on the crystal's structure and ground state.", "Another structure of this formula, one from Alexandria in space group P6_3/mcm, lies 15 meV per atom below the crystal."]}, "run_times": {"this_property": ["Our DFT code, r²SCAN single point with density of states (9 atoms, 11×11×11 k-mesh, 20×20×20 k-mesh for the density of states): 2.1 min on 16 vCPUs (Intel Xeon)."]}}